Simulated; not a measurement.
{"material": "amorphous SiO₂/largely crystalline HfO₂ with an oxide layer of 50% Gd and 50% Ti", "family": "dipole layers between amorphous silica and largely crystalline hafnia", "design": {"dopant": "Gd", "codopant": "Ti", "share": 50}, "added_cations_1e14_per_cm2": {"Gd": 3.63, "Ti": 3.63}, "method": "Learned potentials made this structure. NEP89 quenched the two films, and PET-MAD relaxed them, and then, with every mass set to 25 u, melted the middle of the stack at 5000 K, held it at 3200 K for 4.5 ps, cooled it to 1400 K in 9 ps and then to 100 K, and relaxed it. r²SCAN in VASP at 420 eV (PAW, Γ point, dipole correction) then relaxed it for up to 12 steps, towards 0.12 eV/Å. Atoms tagged 0 stayed where the potentials put them, and those tagged 2 moved as one body. A threshold shift is the vacuum step of a blank, which is the same stack with a layer of HfO₂, less this stack's. The learned potential is poor for open 4f shells, so it melted Y in place of Gd, and only the DFT relaxation tells the two apart. There Gd is trivalent, with its 4f electrons held in the core, so their levels are left out of the gap. Our DFT code has no PAW file of Eu, Gd or Yb with 4f in the core, so VASP calculated these cells. The undoped ones are our DFT code's.", "check_against_measurements": "This method missed its check: for six elements, differences between mean shifts were 0.32 V off, where 0.25 was allowed and predicting no change gives 0.44. That supports a large change's direction, and not its size. The other quantities are unchecked. Measured with Gd alone, in other stacks: about −0.35 V from a cap of unknown dose, though +0.11 V without the gate's silicon overlayer (Caraveo-Frescas et al., Applied Physics Letters, 2012). Measured with Ti alone, in other stacks: about +0.25 V for 1 nm of its oxide (Maeng et al., Applied Physics Letters 96, 082905, 2010).", "limits": "There is no silicon channel, gate metal or fixed charge, and the layer was put at the interface by hand. The potentials have no explicit long-range electrostatics. PET-MAD's energies favour large dipoles more than r²SCAN's do, so it probably exaggerates differences between layers. The slab's free faces can set its gap. The melt's height is fixed by an assumed volume for each oxide, which the added thickness mostly repeats.", "note": "This is one small glass. Its step scatters from glass to glass by 0.6 to 1.2 V, depending on the layer, so only the mean of many is a prediction. A state's shares are of its weight inside VASP's PAW spheres, and another division would give other shares.", "zero_of_the_shifts": "The blank only adds HfO₂ to HfO₂, which should shift nothing, yet its vacuum step lies 0.26 ± 0.05 V from that of the stack with no layer, for an unknown cause. So the zero of these shifts is unsure by about that much, and those from the blank were mostly more negative than the measured ones.", "threshold_shift_of_all_cells_V": {"mean": -0.309, "standard_error": 0.072, "cells": 126, "mean_from_the_stack_with_no_layer": -0.04}, "r2SCAN": {"vacuum_step_hafnia_less_silica_eV": -0.484, "slab_gap_eV": 3.399, "highest_filled_state_shares": {"O": 0.94, "Si": 0.0, "Hf": 0.03, "Ti": 0.02, "Gd": 0.01}, "lowest_empty_state_shares": {"O": 0.56, "Si": 0.32, "Hf": 0.0, "Ti": 0.05, "Gd": 0.07}, "threshold_shift_V": -1.109, "largest_force_left_eV_per_angstrom": 0.075, "dopants": {"Gd": {"effective_coordination_number": 5.33, "oxygen_bond_angstrom": 2.299, "share_of_its_oxygens_on_Si": 0.71, "share_of_its_oxygens_on_Hf": 0.29}, "Ti": {"effective_coordination_number": 4.37, "oxygen_bond_angstrom": 1.869, "share_of_its_oxygens_on_Si": 0.18, "share_of_its_oxygens_on_Hf": 0.82}}, "Si_O_Si_bridges": 41, "oxygens_on_one_Si": 13, "O_O_bonds": 0}, "structure_from_the_learned_potentials": {"cell_angstrom": [10.5, 10.5, 29.0], "elements": "O O O Si O O Si O O Si Si Si O O Si Si O Si O Si O Si Si Si O O Si O Si O O O Si Si O O Si O O Si O O Si O O O O O O O O O O Si O Si Si O O Si O O O O O O O O Si O O O O O O O Hf Hf Hf Hf Hf Hf O Hf O Hf O O O O Hf O Hf O O O Hf O O Hf O O O O O O Hf Hf O O O O Hf Hf O O O O O O O O O O Hf O O O O O Hf Hf Hf Hf O Hf O Hf O O O O O Hf O O Ti Ti O O O Gd Gd O O O Gd O O Ti O Gd O O O Ti", "tags": "1001000010000011101111011111001000101000010000101111001100011000011101012112222121111112122211222211221111112121212121112122212122112222121212211111111111111111111111", "positions_angstrom": [[1.871, 2.689, 14.422], [1.394, 6.51, 7.397], [8.62, 4.161, 5.14], [9.728, 5.733, 10.305], [8.257, 10.079, 8.679], [5.277, 7.773, 5.611], [3.845, 8.242, 6.179], [9.301, 0.424, 6.578], [5.103, 8.419, 10.022], [4.896, 7.31, 8.89], [1.675, 0.043, 8.765], [8.517, 4.153, 8.268], [9.757, 8.275, 7.311], [2.667, 0.768, 7.728], [8.392, 10.23, 10.329], [8.945, 1.49, 12.632], [4.527, 10.49, 11.53], [6.628, 7.547, 6.465], [4.244, 6.018, 9.622], [2.968, 0.365, 11.664], [5.476, 2.507, 10.176], [5.593, 9.279, 11.32], [4.367, 3.67, 6.182], [2.138, 8.102, 12.67], [9.343, 9.097, 11.028], [9.007, 6.538, 11.538], [7.94, 3.859, 13.877], [0.501, 7.831, 12.783], [2.022, 5.938, 6.014], [6.277, 7.185, 8.032], [6.893, 10.087, 10.812], [3.202, 4.806, 6.048], [3.911, 0.792, 6.718], [8.727, 9.536, 7.229], [9.097, 3.139, 12.905], [3.847, 7.892, 7.783], [9.453, 7.972, 12.181], [3.892, 2.138, 5.76], [4.679, 3.568, 7.772], [0.535, 7.675, 8.117], [0.061, 2.708, 6.308], [8.371, 5.284, 14.495], [7.195, 4.681, 5.81], [7.486, 8.92, 6.397], [1.434, 8.998, 8.361], [0.747, 5.16, 5.298], [5.845, 8.385, 12.593], [3.81, 9.864, 5.937], [10.434, 6.937, 9.434], [8.987, 1.107, 11.032], [5.056, 1.907, 14.027], [2.866, 1.9, 12.126], [7.202, 4.192, 7.348], [10.064, 4.243, 5.959], [6.698, 4.187, 12.912], [3.669, 5.957, 11.183], [5.148, 2.332, 8.7], [7.341, 6.294, 5.749], [0.371, 0.977, 8.564], [6.603, 1.476, 14.478], [2.232, 0.194, 10.23], [2.702, 7.331, 5.425], [9.688, 4.899, 7.41], [8.979, 2.593, 8.384], [5.714, 4.137, 5.332], [2.954, 4.517, 11.473], [4.926, 5.759, 12.169], [8.41, 5.006, 9.606], [9.943, 1.676, 7.432], [7.418, 2.792, 15.012], [5.21, 1.019, 7.713], [2.283, 9.716, 12.594], [9.954, 0.844, 23.86], [10.444, 5.64, 16.716], [9.891, 9.389, 20.022], [1.204, 3.237, 21.844], [2.957, 4.655, 22.326], [1.204, 1.992, 23.432], [8.21, 7.237, 23.436], [2.728, 0.394, 18.011], [6.456, 4.656, 22.325], [8.047, 8.453, 19.691], [9.874, 0.236, 16.317], [7.658, 3.302, 19.326], [0.41, 6.673, 19.308], [1.404, 8.281, 19.705], [6.41, 4.838, 20.261], [8.216, 8.486, 21.853], [6.559, 0.279, 15.523], [1.206, 5.765, 22.045], [9.957, 9.901, 22.338], [1.208, 8.486, 21.852], [4.676, 8.886, 19.743], [3.246, 2.012, 19.172], [9.96, 8.533, 23.815], [2.956, 8.535, 23.808], [8.206, 1.99, 23.43], [2.954, 3.287, 23.801], [4.202, 1.451, 16.769], [9.775, 0.245, 18.28], [9.955, 3.286, 23.806], [4.705, 0.516, 22.042], [10.493, 2.909, 16.08], [8.606, 7.959, 13.54], [7.933, 9.614, 18.102], [3.051, 4.548, 20.208], [4.235, 3.159, 17.833], [1.537, 4.331, 15.88], [4.708, 5.769, 22.037], [2.052, 0.759, 16.016], [6.453, 3.286, 23.796], [3.617, 3.637, 15.832], [2.954, 9.903, 22.335], [4.616, 5.726, 19.763], [2.961, 6.092, 23.854], [8.688, 1.679, 18.994], [8.208, 0.513, 22.046], [10.051, 4.168, 19.712], [1.3, 9.388, 18.085], [2.899, 9.837, 20.17], [2.955, 0.846, 23.857], [5.998, 2.687, 18.578], [1.203, 0.514, 22.047], [4.703, 3.243, 21.842], [6.455, 9.904, 22.334], [0.835, 5.118, 14.085], [6.457, 6.093, 23.853], [4.927, 5.139, 17.907], [8.211, 3.237, 21.844], [8.208, 5.766, 22.042], [6.69, 6.108, 17.248], [6.24, 9.359, 16.79], [4.704, 1.992, 23.426], [4.709, 7.239, 23.432], [9.956, 6.091, 23.858], [9.957, 4.652, 22.33], [0.224, 4.617, 10.793], [1.207, 7.238, 23.437], [6.477, 9.598, 20.306], [6.458, 8.535, 23.806], [2.019, 3.896, 17.866], [4.707, 8.491, 21.85], [6.453, 0.846, 23.855], [1.471, 3.147, 19.577], [0.913, 1.365, 18.805], [8.393, 6.821, 18.612], [3.438, 1.952, 15.148], [9.784, 5.573, 18.401], [7.976, 4.58, 17.795], [7.457, 1.06, 13.146], [4.656, 9.971, 18.137], [6.621, 6.554, 13.424], [10.023, 6.65, 14.792], [7.27, 7.717, 16.258], [2.877, 7.543, 13.962], [2.707, 7.266, 11.389], [4.805, 3.366, 12.151], [4.576, 8.407, 16.171], [5.519, 6.004, 15.343], [3.866, 6.949, 15.414], [3.307, 7.318, 19.687], [1.135, 3.634, 12.44], [2.571, 6.112, 16.244], [5.908, 7.389, 18.887], [10.212, 0.991, 13.494], [0.351, 1.372, 15.309]]}, "structure_after_r2SCAN": {"cell_angstrom": [10.5, 10.5, 29.0], "elements": "O O O Si O O Si O O Si Si Si O O Si Si O Si O Si O Si Si Si O O Si O Si O O O Si Si O O Si O O Si O O Si O O O O O O O O O O Si O Si Si O O Si O O O O O O O O Si O O O O O O O Hf Hf Hf Hf Hf Hf O Hf O Hf O O O O Hf O Hf O O O Hf O O Hf O O O O O O Hf Hf O O O O Hf Hf O O O O O O O O O O Hf O O O O O Hf Hf Hf Hf O Hf O Hf O O O O O Hf O O Ti Ti O O O Gd Gd O O O Gd O O Ti O Gd O O O Ti", "tags": "1001000010000011101111011111001000101000010000101111001100011000011101012112222121111112122211222211221111112121212121112122212122112222121212211111111111111111111111", "positions_angstrom": [[1.782, 2.567, 14.376], [1.394, 6.51, 7.397], [8.62, 4.161, 5.14], [9.695, 5.747, 10.291], [8.257, 10.079, 8.679], [5.277, 7.773, 5.611], [3.845, 8.242, 6.179], [9.301, 0.424, 6.578], [5.093, 8.408, 10.027], [4.896, 7.31, 8.89], [1.675, 0.043, 8.765], [8.517, 4.153, 8.268], [9.757, 8.275, 7.311], [2.667, 0.768, 7.728], [8.382, 10.226, 10.318], [8.934, 1.454, 12.58], [4.533, 10.488, 11.488], [6.628, 7.547, 6.465], [4.28, 5.988, 9.59], [2.974, 0.319, 11.666], [5.501, 2.508, 10.171], [5.594, 9.272, 11.315], [4.367, 3.67, 6.182], [2.129, 8.021, 12.596], [9.331, 9.104, 11.027], [8.961, 6.548, 11.513], [7.956, 3.814, 13.895], [0.501, 7.783, 12.686], [2.022, 5.938, 6.014], [6.277, 7.185, 8.032], [6.888, 10.066, 10.792], [3.202, 4.806, 6.048], [3.911, 0.792, 6.718], [8.727, 9.536, 7.229], [9.098, 3.087, 12.909], [3.847, 7.892, 7.783], [9.442, 7.966, 12.167], [3.892, 2.138, 5.76], [4.679, 3.568, 7.772], [0.535, 7.675, 8.117], [0.061, 2.708, 6.308], [8.402, 5.221, 14.548], [7.195, 4.681, 5.81], [7.486, 8.92, 6.397], [1.434, 8.998, 8.361], [0.747, 5.16, 5.298], [5.836, 8.397, 12.604], [3.81, 9.864, 5.937], [10.414, 6.946, 9.425], [8.955, 1.127, 10.971], [5.068, 1.812, 13.989], [2.876, 1.833, 12.188], [7.202, 4.192, 7.348], [10.064, 4.243, 5.959], [6.736, 4.187, 12.92], [3.684, 5.914, 11.143], [5.148, 2.332, 8.7], [7.341, 6.294, 5.749], [0.371, 0.977, 8.564], [6.603, 1.386, 14.44], [2.214, 0.2, 10.237], [2.702, 7.331, 5.425], [9.688, 4.899, 7.41], [8.979, 2.593, 8.384], [5.714, 4.137, 5.332], [2.967, 4.471, 11.414], [4.916, 5.755, 12.167], [8.378, 5.025, 9.587], [9.943, 1.676, 7.432], [7.406, 2.71, 14.988], [5.21, 1.019, 7.713], [2.33, 9.629, 12.57], [9.901, 0.602, 23.656], [10.417, 5.441, 16.667], [9.837, 9.224, 19.853], [1.152, 2.996, 21.64], [2.904, 4.413, 22.121], [1.151, 1.75, 23.228], [8.157, 6.995, 23.231], [2.67, 0.17, 17.868], [6.404, 4.414, 22.12], [8.04, 8.249, 19.51], [9.808, 0.061, 16.158], [7.59, 3.063, 19.188], [0.184, 6.548, 19.256], [1.355, 8.053, 19.521], [6.348, 4.612, 20.079], [8.163, 8.244, 21.648], [6.563, 0.154, 15.446], [1.153, 5.523, 21.841], [9.904, 9.659, 22.134], [1.155, 8.245, 21.648], [4.621, 8.65, 19.557], [3.179, 1.775, 19.041], [9.907, 8.291, 23.61], [2.903, 8.293, 23.604], [8.153, 1.748, 23.226], [2.901, 3.045, 23.596], [4.137, 1.242, 16.644], [9.714, 0.046, 18.114], [9.902, 3.044, 23.601], [4.652, 0.275, 21.837], [10.413, 2.766, 16.004], [8.639, 7.942, 13.552], [7.899, 9.391, 17.921], [3.022, 4.309, 20.015], [4.195, 2.923, 17.732], [1.485, 4.154, 15.823], [4.655, 5.527, 21.833], [1.996, 0.579, 15.884], [6.4, 3.044, 23.592], [3.571, 3.464, 15.749], [2.901, 9.661, 22.13], [4.549, 5.518, 19.595], [2.908, 5.85, 23.649], [8.654, 1.477, 18.837], [8.155, 0.271, 21.842], [10.001, 3.96, 19.619], [1.251, 9.148, 17.893], [2.842, 9.608, 19.977], [2.902, 0.605, 23.652], [5.956, 2.418, 18.429], [1.15, 0.273, 21.843], [4.65, 3.001, 21.637], [6.402, 9.662, 22.129], [0.831, 5.014, 14.032], [6.404, 5.851, 23.648], [4.902, 4.878, 17.778], [8.158, 2.995, 21.64], [8.155, 5.524, 21.837], [6.63, 5.892, 17.115], [6.189, 9.184, 16.629], [4.651, 1.75, 23.222], [4.656, 6.997, 23.227], [9.903, 5.849, 23.653], [9.904, 4.41, 22.125], [0.194, 4.621, 10.742], [1.154, 6.996, 23.232], [6.434, 9.331, 20.11], [6.406, 8.293, 23.601], [1.952, 3.671, 17.752], [4.654, 8.249, 21.645], [6.4, 0.604, 23.65], [1.411, 2.886, 19.43], [0.861, 1.134, 18.629], [8.262, 6.63, 18.395], [3.374, 1.783, 15.025], [9.673, 5.346, 18.303], [7.925, 4.36, 17.689], [7.46, 1.004, 13.099], [4.609, 9.748, 17.973], [6.633, 6.571, 13.493], [10.109, 6.614, 14.792], [7.146, 7.517, 16.065], [2.787, 7.37, 13.885], [2.706, 7.221, 11.299], [4.844, 3.352, 12.167], [4.525, 8.282, 15.948], [5.415, 5.795, 15.289], [3.79, 6.764, 15.328], [3.218, 7.094, 19.508], [1.12, 3.555, 12.366], [2.472, 5.972, 16.198], [5.789, 7.155, 18.682], [10.21, 0.884, 13.373], [0.306, 1.235, 15.204]]}, "run_times": ["melt and quench of 2 cells with the learned potential PET-MAD, 64 runs (166 atoms): 3,699 to 5,642 s each on 4 vCPUs (AMD EPYC).", "r²SCAN relaxation in VASP, 128 runs (166 atoms): 1,316 to 18,866 s each on 16 vCPUs (AMD EPYC, Intel Xeon).", "HSE06 single point in VASP, 4 runs (166 atoms): 1,279 to 2,992 s each on 16 vCPUs (AMD EPYC, Intel Xeon)."]}